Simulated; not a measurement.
{"formula": "Mg4Ag3Sn", "space_group": "R-3m", "property": "Mössbauer parameters", "of": {"nucleus": "119Sn"}, "method": {"name": "r²SCAN", "program": "dft", "known_error": "In our tests its isomer shifts missed 27 measured ones by 0.12 mm/s on average, and its splittings were typically a quarter off, and too large for tin(II)."}, "notes": ["The parameters are for atoms at rest. Velocities are for the γ ray of 23.87 keV. The splitting has the sign of eQVzz, for the excited level's tabulated quadrupole moment Q of −132 mb (Stone, IAEA, INDC(NDS)-0833, 2021).", "The isomer shift is against CaSnO₃ or SnO₂, from the density at the nucleus by a straight line that is fitted to the measured shifts of 27 sites. How well it ranks similar crystals hasn't been tested.", "Spin–orbit coupling is left out, which can move the gradients at and beside Sn. In our tests it moved some heavy elements' by next to nothing, and Bi's in Bi₂Se₃ by over half."], "values": {"sites": {"Sn": {"isomer_shift_mm_per_s": 2.21, "quadrupole_splitting_mm_per_s": -0.26, "Vzz_1e21_V_per_m2": 3.12, "asymmetry": 0, "Vzz_axis": "along c (towards a neighbouring Mg)"}}}, "structure": {"cell": {"a": 4.753, "c": 23.711}, "sites": [["Mg", "6c", 0, 0, 0.1188], ["Mg", "6c", 0, 0, 0.3716], ["Ag", "3a", 0, 0, 0], ["Ag", "6c", 0, 0, 0.254], ["Sn", "3b", 0, 0, 0.5]], "relaxed_in": "r²SCAN", "starting_structure": "a calculated one from the Alexandria database"}, "ground_state": {"method": "r²SCAN", "program": "dft", "energy_above_hull_meV_per_atom": 45, "magnetic_order": "none"}, "notes_on_the_results": {"notes": ["At Sn, a coarser mesh of k-points changes the quadrupole splitting by 0.02 mm/s.", "By Löwdin's projections, Sn's valence shell holds 1.79 s and 4.14 p electrons, of which the p orbital along the axis of Vzz holds 1.35 electrons, and the two across it 1.39 each on average. These counts move charge from anions to cations, so they compare only between sites with like neighbours, and to about 0.03 electron. In our tests an imbalance of under 0.2 electron followed the gradient poorly. In a few test crystals an s electron was worth about +3.6 mm/s of shift, and a p electron −0.4."]}, "run_times": {"this_property": ["r²SCAN single point with electric field gradients, 2 runs (8 atoms): 8 s (1,323 k-points) and 14 s (2,916 k-points) on 16 vCPUs (AMD EPYC).", "r²SCAN single point (8 atoms, 784 k-points): 20 s on 4 vCPUs (AMD EPYC).", "Together these used 7.2 vCPU-minutes."]}}